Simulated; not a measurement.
{"formula": "La2Ir3Al9", "space_group": "Cmcm", "property": "Mössbauer parameters", "of": {"nucleus": "193Ir"}, "method": {"name": "r²SCAN", "program": "dft", "known_error": "These runs use's own PAW data, which differ from the ground state's."}, "notes": ["Spin–orbit coupling is left out, which can move the gradients at and beside Ir. In our tests it moved some heavy elements' by next to nothing, and Bi's in Bi₂Se₃ by over half.", "Where the asymmetry is near 1, the signs and Vzz's axis say little.", "The line was fitted to shifts from −2.26 to +0.26 mm/s, so one outside that range may be further off."], "caution": "Some of these results are doubtful; see the notes after them.", "values": {"sites": {"Ir1": {"isomer_shift_mm_per_s": 0.3, "quadrupole_splitting_mm_per_s": -0.5, "Vzz_1e21_V_per_m2": -2.88, "asymmetry": 0.85, "Vzz_axis": "towards a neighbouring Al"}, "Ir2": {"isomer_shift_mm_per_s": 0.31, "quadrupole_splitting_mm_per_s": 0.32, "Vzz_1e21_V_per_m2": 1.79, "asymmetry": 0.98}}, "mean_isomer_shift_mm_per_s": 0.31}, "structure": {"cell": {"a": 13.16, "b": 7.704, "c": 9.638}, "sites": [["La", "8g", 0.162, 0.1672, 0.25], ["Ir", "4a", 0, 0, 0], ["Ir", "8e", 0.3294, 0, 0], ["Al", "4c", 0, 0.8667, 0.25], ["Al", "8f", 0, 0.3348, 0.0395], ["Al", "8g", 0.1025, 0.5585, 0.25], ["Al", "16h", 0.1657, 0.1697, 0.572]], "relaxed_in": "r²SCAN", "starting_structure": "a calculated one from the Materials Project"}, "ground_state": {"method": "r²SCAN", "program": "dft", "energy_above_hull_meV_per_atom": 0, "magnetic_order": "none"}, "notes_on_the_results": {"notes": ["The parameters are for atoms at rest. Velocities are for the γ ray of 73 keV. The splitting has the sign of eQVzz, for the ground level's tabulated quadrupole moment Q of +751 mb (Stone, IAEA, INDC(NDS)-0833, 2021). A site's number counts its element's sites in the structure's order.", "At Ir1, a coarser mesh of k-points changes the quadrupole splitting by 0.06 mm/s.", "At Ir2, a coarser mesh of k-points changes the quadrupole splitting by 0.06 mm/s.", "At Ir2 the asymmetry is so near 1 that the quadrupole splitting and Vzz have no sign.", "By Löwdin's projections in the DFT code, Ir1's d orbitals hold 8.12 electrons, and dxy + dx²−y² − (dxz + dyz)/2 − dz² is −0.03, with z along the axis of Vzz; Ir2's d orbitals hold 8.13 electrons, and dxy + dx²−y² − (dxz + dyz)/2 − dz² is +0.02, with z along the axis of Vzz. These counts move charge from anions to cations, so they compare only between sites with like neighbours, and to about 0.03 electron. A positive imbalance makes Vzz more positive, but uneven p orbitals, which aren't counted, often outweigh it.", "The isomer shift is against Ir metal, from the density at the nucleus by a straight line that is fitted to the measured shifts of 7 sites. So few sites make the known error itself unsure, and five of them are complex ions, which we calculated in salts of our own choice."]}, "run_times": {"this_property": ["r²SCAN single point with electric field gradients (28 atoms, 240 k-points): 4.0 min on 4 vCPUs (Intel Xeon).", "r²SCAN single point with electric field gradients on a coarser k-mesh as a check (28 atoms, 128 k-points): 57 s on 4 vCPUs (Intel Xeon).", "r²SCAN single point (28 atoms, 180 k-points): 26 s on 16 vCPUs (AMD EPYC).", "Together these used 27 vCPU-minutes."]}}